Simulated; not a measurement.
{"formula": "In", "space_group": "I4/mmm", "property": "the thermal expansion, the Grüneisen parameter, and the volume and bulk modulus when warm", "method": {"name": "quasi-harmonic phonons, starting from the crystal as relaxed in r²SCAN", "program": "The DFT code; the learned potential PET-OMAD; the learned potential PET-MAD; the learned potential PET-OMat", "settings": {"functional": "PBEsol", "axes": false}, "run_in": "PBEsol", "by_quantity": ["bulk modulus: PBEsol, Reuss's bound at 300 K, on the crystal relaxed again in that", "Grüneisen parameter: PBEsol, quasi-harmonic to first order, at 300 K, on the crystal relaxed again in that", "heat capacity: PBEsol, quasi-harmonic to first order, at constant pressure, with the electrons' part, if any, at 300 K, on the crystal relaxed again in that", "linear thermal expansion: PBEsol, quasi-harmonic to first order, at 300 K, on the crystal relaxed again in that; a mean over directions"], "in_general": "Phonons at a few wavevectors are calculated with the crystal pulled and pushed, after relaxing it in the chosen functional. Grüneisen's relation gives the expansion, at the volume of 0 K. Further anharmonicity and magnetic disorder are left out. For 50 simple crystals at 300 K, PBEsol and r²SCAN were typically 5–10% off measurement, and one time in ten a quarter off (Adachi, 2009; Corruccini and Gniewek, 1961; others). The DFT code gives the forces and stresses. Our own scripts take the compliance and the phonons by finite differences, and sum over the modes. Learned potentials, on structures that they relaxed, usually guide the choice of wavevectors and swelling.", "caveats": ["Learned potentials only chose its wavevectors and screened its stability.", "Here the full approximation takes each frequency as a straight line in the strain. In our test on seven cubic crystals, a fifth to a third of its rise over the first-order value came from that simplification.", "This first-order formula was chosen here over the full quasi-harmonic one because it matched measured expansions better, and this crystal may have been among those compared."]}, "caution": "Some of these results are doubtful; see the notes after them.", "structure": {"cell": {"a": 3.286, "c": 4.871}, "sites": [["In", "2a", 0, 0, 0]], "relaxed_in": "r²SCAN", "starting_structure": "a measured one from the Crystallography Open Database"}, "values": {"mean_linear_thermal_expansion_at_300_K_by_PBEsol_in_10⁻⁶/K": 29.8, "mean_linear_thermal_expansion_from_300_to_1000_K_by_PBEsol_in_10⁻⁶/K": null, "mean_Grüneisen_parameter_at_300_K_by_PBEsol": 2.41, "thermal_pressure_coefficient_at_300_K_by_PBEsol_in_MPa/K": 3.91, "Reuss_bulk_modulus_at_300_K_by_PBEsol_in_GPa": "39.2 (and 44.6 at 0 K without vibrations)", "heat_capacity_at_constant_pressure_at_300_K_by_PBEsol_in_J/(K·mol_of_atoms)": 26.6, "volume_at_300_K_with_vibrations_by_PBEsol_in_Å³_per_atom": "26.24 (and 25.53 without them)", "mean_linear_thermal_expansion_at_300_K_in_the_full_quasi-harmonic_approximation_by_PBEsol_in_10⁻⁶/K": 38.8, "share_of_the_positive_part_of_the_expansion_at_300_K_that_modes_with_a_negative_Grüneisen_parameter_cancel_by_PBEsol_in_%": 0}, "notes_on_the_results": {"notes": ["Thermal expansion, quasi-harmonic to first order, in the DFT code with PBEsol, after relaxing the crystal again in that method, to 25.53 Å³ per atom and space group Fm-3m. The phonons are frozen waves at 10 special wavevectors, in supercells of up to 8 atoms, with the crystal pulled and pushed by up to 0.8%. As a check, a set that samples the zone more coarsely (6 special wavevectors, in supercells of up to 6 atoms) gives a mean coefficient of 28.0 × 10⁻⁶/K and a mean Grüneisen parameter of 2.27. Both sets were chosen by the learned potential PET-OMAD, which gives 28.6 × 10⁻⁶/K for the mean coefficient, on a structure that the potential relaxed and DFT didn't.", "Structure in PBEsol: {\"group\": \"Fm-3m\", \"cell\": {\"a\": 4.674}, \"sites\": [[\"In\", \"4a\", 0, 0, 0]]} Neighbours: In has 12 In at 3.31 Å [cuboctahedron].", "At 300 K the mean linear coefficient is 29.8 × 10⁻⁶/K. The mean coefficient is 27.7 at 100 K, 29.4 at 200 K, 29.9 at 400 K and 30.1 at 500 K. By 700 K its mean length has changed by over 1.7%, beyond which this first-order theory isn't trusted. At face value, and if the crystal stays solid, it gives 30.2 at 700 K, 30.5 at 1000 K, 30.7 at 1300 K and an average of 30.2 from 300 to 1000 K, which isn't counted as a result. The modes and the stiffness are kept as at 0 K, so a real crystal's coefficient usually rises further when hot.", "At 300 K the coefficient is the mean Grüneisen parameter, 2.41, times the heat capacity, 1.62 J/(K cm³), over three times the bulk modulus, 43.8 GPa by Reuss's bound, all at the volume that zero-point motion gives at 0 K. The first two multiply to the thermal pressure coefficient, by which the pressure rises at fixed volume: 3.91 MPa/K. The full quasi-harmonic approximation, which lets the crystal soften as it swells, gives 38.8 × 10⁻⁶/K, which is no surer. Here the full approximation takes each frequency as a straight line in the strain. In our test on seven cubic crystals, a fifth to a third of its rise over the first-order value came from that simplification.", "The lowest third of the modes, at 33 cm⁻¹ on average, have a Grüneisen parameter of 2.68, and add 10.9 × 10⁻⁶/K to the mean coefficient. For the middle third (61 cm⁻¹) those are 2.34 and 9.5, and for the highest (98 cm⁻¹) 2.27 and 9.1. In the coarser set of wavevectors the parameters differ from these by up to 0.24, and the frequencies by up to 4%. The electrons add 0.2 × 10⁻⁶/K to the mean coefficient. No mode at these wavevectors has a negative Grüneisen parameter.", "Zero-point motion changes the static crystal's volume by +0.40%, and warming to 300 K by a further +2.34%, which makes 26.24 Å³ per atom. That takes the bulk modulus from the static crystal's 44.6 GPa to 39.2. The heat capacity at 300 K is 25.0 J/(K·mol of atoms) at constant volume, and 26.6 at constant pressure. Of each, 0.3 is the electrons'.", "The calculated modes' frequencies follow, in cm⁻¹ at the volume of 0 K, with each one's Grüneisen parameter under an even pressure in brackets. At q = (1/8, 1/8, 1/8), which stands for 3.1% of the zone: 2 × 10 (2.04), 42 (2.46). At q = (3/8, 3/8, 3/8), which stands for 3.1% of the zone: 2 × 26 (3.28), 106 (2.27). At q = (3/8, 1/8, 1/8), which stands for 9.4% of the zone: 26 (3.15), 29 (2.40), 70 (2.51). At q = (5/8, 3/8, 3/8), which stands for 9.4% of the zone: 34 (2.26), 48 (2.21), 112 (2.22). At q = (3/8, 3/8, 1/8), which stands for 9.4% of the zone: 24 (3.04), 43 (2.42), 90 (2.30). At q = (5/8, 1/8, 1/8), which stands for 9.4% of the zone: 43 (2.32), 52 (2.32), 94 (2.37). At q = (5/8, 5/8, 1/8), which stands for 9.4% of the zone: 40 (2.73), 79 (2.29), 101 (2.21). At q = (7/8, 1/8, 1/8), which stands for 9.4% of the zone: 55 (2.20), 64 (2.30), 108 (2.19). At q = (5/8, 3/8, 1/8), which stands for 18.8% of the zone: 39 (2.93), 61 (2.37), 99 (2.29). At q = (7/8, 3/8, 1/8), which stands for 18.8% of the zone: 54 (2.41), 79 (2.31), 99 (2.23). Here q is in the reciprocal axes of the conventional cell.", "In DFT the crystal is stable at the wavevectors that were calculated, near the volume that zero-point motion gives it. The electrons are smeared by 0.25 eV, which can hide an instability that comes from states near the Fermi level. The crystal is stable throughout the zone in the learned potential PET-OMAD, on a structure that the potential relaxed and DFT didn't. But in the learned potentials PET-MAD and PET-OMat, which relax the structure in place of DFT, the crystal has imaginary modes of 8i and 17i cm⁻¹ at rest or under a slight strain. None of the distortions that DFT tried, frozen in with nothing relaxed, lowers its energy noticeably. If it has a very soft mode after all, DFT's wavevectors miss what that adds. Left out are defects, melting and other changes of phase, and any anharmonicity beyond the modes' shift with strain."], "on_the_method": {"caveats": ["The crystal is stable throughout the zone in the learned potential PET-OMAD, on a structure that the potential relaxed and DFT didn't. But in the learned potentials PET-MAD and PET-OMat, which relax the structure in place of DFT, the crystal has imaginary modes of 8i and 17i cm⁻¹ at rest or under a slight strain."]}}, "run_times": {"this_calculation": ["PBEsol single point, 49 runs: from 1 s (1 atom, 7×7×7 k-mesh) to 56 s (4 atoms, 2,000 k-points) on 4 vCPUs, summing to 17 min.", "PBEsol single point, 2 runs: 8 s (4 atoms, 2,000 k-points) and 18 s (3 atoms, 2,800 k-points) on 16 vCPUs (Intel Xeon).", "PBEsol relaxation, 2 runs (1 atom): 35 s (15×15×15 k-mesh, 6 steps) and 52 s (20×20×20 k-mesh, 9 steps) on 4 vCPUs (Intel Xeon).", "The learned potential PET-OMAD, relaxation, and quasi-harmonic phonons in supercells (1-atom unit cell): 16 s on 4 vCPUs (AMD EPYC).", "The learned potential PET-MAD, relaxation, and quasi-harmonic phonons in supercells (1-atom unit cell): 19 s on 4 vCPUs (AMD EPYC).", "The learned potential PET-OMat, relaxation, and quasi-harmonic phonons in supercells (1-atom unit cell): 21 s on 4 vCPUs (AMD EPYC).", "The learned potential PET-MAD, search for soft phonons and shears in small supercells, with nothing relaxed (1-atom unit cell, 11 irreducible q-points): 16 s on 4 vCPUs (AMD EPYC).", "The learned potential PET-OMat, search for soft phonons and shears in small supercells, with nothing relaxed (1-atom unit cell, 11 irreducible q-points): 14 s on 4 vCPUs (AMD EPYC).", "Together these used 86 vCPU-minutes."]}}